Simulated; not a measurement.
{"formula": "Sc3NiRh2", "space_group": "P4/mmm", "property": "relaxed structure and formation energy", "method": {"name": "r²SCAN", "program": "dft", "known_error": "On alloys and other crystals with few anions or none in our tests, it missed measured formation enthalpies by 0.05 eV per atom and volumes by 1.5% on average. Its competing phases and elements may have used any of our builds. Put on one zero, their energies agreed within 0.13 meV per atom in nine of ten, but about one magnetic run in fifty ended in another state."}, "notes": ["A learned potential took the relaxation's first steps, and DFT finished it. No distortion of lower symmetry was looked for, except any that an order of spins or orbitals brings, so the crystal may be unstable against one.", "The hull is built from a list of measured and predicted phases of these elements, in the same method. Most of those were relaxed by a learned potential and then loosely by DFT, which in a few left the potential's cell as it was.", "In our tests the cohesive energies of 22 transition metals missed by 0.4 eV per atom on average, and a compound carries its elements' errors in proportion.", "The states at the Fermi level are averaged over about 0.1 eV.", "A label such as Sc1 counts that element's sites, in the structure's order.", "The formation energy is relative to hcp Sc (ferromagnetic in r²SCAN, unlike the real metal; the moments lower that metal by about 40 meV per Sc atom), ferromagnetic fcc Ni and fcc Rh.", "Our list of phases has no other structure of this formula, so none was compared."], "values": {"formation_energy_eV_per_atom": -0.862, "energy_above_hull_meV_per_atom": 10, "cohesive_energy_eV_per_atom": 5.46, "band_gap_eV": 0.0, "states_at_fermi_level_per_eV_per_atom": 0.48, "unenhanced_sommerfeld_coefficient_mJ_per_K2_per_mol_of_atoms": 1.13, "density_g_per_cm3": 6.8, "volume_Å3_per_atom": 16.25, "magnetic_order": "none", "dimensions_of_bonding": 3, "is_polar": false, "nearest_neighbours_Å": {"Sc–Ni": 2.74, "Sc–Rh": 2.77}, "neighbours": {"Sc1": "8 Rh at 2.78 Å and 6 Sc (4 at 3.18 and 2 at 3.25 Å)", "Sc2": "4 Ni at 2.74 Å, 4 Rh at 2.77 Å and 6 Sc (1 at 3.13, 4 at 3.18 and 1 at 3.25 Å)", "Ni": "8 Sc at 2.74 Å, 4 Ni at 3.18 Å and 2 Rh at 3.18 Å", "Rh": "8 Sc (4 at 2.77 and 4 at 2.78 Å), 5 Rh (4 at 3.18 and 1 at 3.26 Å) and 1 Ni at 3.18 Å"}, "lowest_mixture_of_other_formulas": [{"formula": "ScRh", "space_group": "Pm-3m", "share_of_atoms": 0.667, "formation_energy_eV_per_atom": -1.075, "structure_is_from": "the Materials Project"}, {"formula": "ScNi", "space_group": "Pm-3m", "share_of_atoms": 0.333, "formation_energy_eV_per_atom": -0.466, "structure_is_from": "the Materials Project"}], "energy_above_that_mixture_meV_per_atom": 10}, "structure": {"cell": {"a": 3.181, "c": 9.631}, "sites": [["Sc", "1a", 0, 0, 0], ["Sc", "2g", 0, 0, 0.3378], ["Ni", "1d", 0.5, 0.5, 0.5], ["Rh", "2h", 0.5, 0.5, 0.1694]], "relaxed_in": "r²SCAN", "before_relaxation": {"source": "a calculated one from the Alexandria database", "space_group": "P4/mmm", "cell": {"a": 3.164, "c": 9.972}, "sites": [["Sc", "1a", 0, 0, 0], ["Sc", "2g", 0, 0, 0.3362], ["Ni", "1d", 0.5, 0.5, 0.5], ["Rh", "2h", 0.5, 0.5, 0.1693]]}}, "notes_on_the_results": {"notes": ["The relaxed crystal is itself among the listed phases, one from Alexandria.", "No lower state came from starting with parallel or opposed spins."]}, "run_times": {"relaxation_and_ground_state": ["The learned potential PET-OMat, first guess at the structure, which DFT may not use (6 atoms): 9 s on 4 vCPUs (AMD EPYC).", "r²SCAN single point, 12 runs: from 7 s (6 atoms, 324 k-points, light settings) to 31 s (12 atoms, 162 k-points, spin-polarised, light settings) on 4 vCPUs (AMD EPYC), summing to 2.8 min.", "r²SCAN relaxation (6 atoms, 384 k-points, 5 steps): 14 s on 4 vCPUs (AMD EPYC).", "r²SCAN relaxation (6 atoms, 968 k-points, 5 steps): 7 s on 16 vCPUs (AMD EPYC).", "r²SCAN single point with band energies (6 atoms, 432 k-points, bands at 234 k-points): 22 s on 4 vCPUs (AMD EPYC).", "Together these used 16 vCPU-minutes."]}}